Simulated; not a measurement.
{"conductor": "TiSi2 (C54)", "space_group": "Fddd", "boundary": "(101) twin boundary", "disorientation_deg": 59, "guest": "Co in place of Ti", "series": ["The resistance that guests add to the (101) twin boundary of TiSi2 (C54)", "The resistance that Co adds to conductors' grain boundaries"], "method": "Landauer transmission at zero bias between two semi-infinite perfect crystals, from plane-wave PAW DFT in our DFT code, in r²SCAN, PBEsol and LAK (the meta-GGA of Lebeda, Aschebrock and Kümmel), all on one structure. The junction's potential comes from a slab of 138 atoms, with about 15 Å or more of each crystal, k-points that span 38 Å or more, a Gaussian smearing of 0.1 eV and no search for lower electronic states. Each crystal's potential comes from a bulk run of its own. The plane waves fade out smoothly around 510 eV in r²SCAN, 390 eV in PBEsol and 570 eV in LAK. The conductance per area, G, is averaged over the electrons' energies at 300 K, with the atoms at rest, and is summed over 660 inequivalent k-points in r²SCAN, which the program refined. With G₁ and G₂ the perfect crystals' ballistic conductances, the specific resistance is 1/G − (1/G₁ + 1/G₂)/2, a formula that takes the arriving electrons' directions to be randomised. 1 fΩ m² is 10⁻¹⁵ Ω m². Those sizes and methods are of the cell with 2.49 guests per nm². The clean boundary has the same cutoffs, in its own repeat.", "structure_found_by": "The clean boundary is flat, ordered and at 0 K. 928 trials on interatomic potentials, ranked by the learned potential PET-MAD, proposed its forms, at the crystal's own composition. r²SCAN relaxed the best in a periodic bicrystal, whose boundaries are about 14 Å apart, and this is the lowest that ended soundly, or the simplest that ties with it. It was then set between two perfect crystals at r²SCAN's lattice, which were held at the offset of that bicrystal's grains, and r²SCAN relaxed the 19 Å between them again, in a slab with about 7 Å or more of each. At 1.24 guests per nm², a learned potential proposed the guest's sites, r²SCAN relaxed 2 of them, and the lowest sound one was taken. Each denser cell starts from that site in a smaller repeat, with no new search, so it needn't be the lowest form at its coverage, and whether it would form wasn't calculated. Every cell was relaxed as a bicrystal with guests at one of its two boundaries, whose grains could part and slide, and then between perfect crystals as the clean one was. The guests are an ordered array, and not a random one. The dilute guest had no moment over 0.1 μB, so no cell has spin.", "tests": "On 15 ordered grain boundaries in 11 conductors, 25 Å of each crystal in the slab changed the resistance by at most 0.5%. Relaxing a region about 10 Å thicker around each of those boundaries changed its resistance by at most 2%. As a second code, SIESTA with TBtrans repeated 200 of our smaller ordered boundaries in PBEsol, on the same structures and by the same formula. Of those, 95 had a guest, and 183 were drawn at random. It gave no result on 2 more. Our DFT code's whole resistance differed from SIESTA's by a median 1.3%, and by at most 20%. In seven null tests, in which the guest was the host's own atom in a shaken supercell, the resistance came within 1.5% of the clean boundary's, and our margin for a real change is twice that. Without the refined run, what the guests add in the main method moved by a median 0.2% of the clean boundary's resistance, and by at most 3%, in 51 cells of 19 cases. A null test at copper's coherent twin was then 3.6% off, so without that run the margin is 7% at a boundary that reflects under a tenth.", "lab_check": "We found no usable measurement of what a known amount of an impurity adds to a boundary's resistance. On elemental metals' clean boundaries this method missed its lab check, as in earlier studies, since real polycrystals resisted up to several times as much.", "the_dilute_site": {"about": "A negative energy favours the boundary over the guest's lowest such site in the bulk. In 20 tests, twice the area moved such an energy by about 0.04 eV on average (3 to 6% of the mean size), and by 0.2 eV at most. The lab check above isn't of these energies.", "sort": "in place of Ti", "distance_from_the_boundary's_plane_A": 2.3, "segregation_energy_eV": {"r²SCAN": -0.14, "PBEsol": -0.08, "RPBE": -0.11}}, "by_coverage": [{"guests_per_nm2": 1.24, "guests'_spacing_along_their_rows_and_between_those_A": [9.6, 8.4], "doubts": ["Some of these results are doubtful; see the notes after them."], "results": {"r²SCAN": {"specific_resistance_fOhm_m2": 1.63, "conductance_per_fOhm_m2": 0.3142, "perfect_crystal's_ballistic_conductance_per_fOhm_m2": 0.643, "percent_of_channels_reflected": 51.1, "program's_estimate_of_the_k_sum's_error_in_the_conductance_percent": 0.7}, "PBEsol": {"specific_resistance_fOhm_m2": 1.63, "conductance_per_fOhm_m2": 0.3137, "perfect_crystal's_ballistic_conductance_per_fOhm_m2": 0.643, "percent_of_channels_reflected": 51.2, "program's_estimate_of_the_k_sum's_error_in_the_conductance_percent": 0.7}, "LAK": {"specific_resistance_fOhm_m2": 1.6, "conductance_per_fOhm_m2": 0.3174, "perfect_crystal's_ballistic_conductance_per_fOhm_m2": 0.647, "percent_of_channels_reflected": 50.9, "program's_estimate_of_the_k_sum's_error_in_the_conductance_percent": 0.7}}, "clean_boundary's_specific_resistance_fOhm_m2": {"r²SCAN": 0.982, "PBEsol": 0.97, "LAK": 0.965}, "added_resistance_fOhm_m2": {"r²SCAN": 0.646, "PBEsol": 0.662, "LAK": 0.64}, "added_as_percent_of_the_clean": {"r²SCAN": 66, "PBEsol": 68, "LAK": 66}, "agreement": "All 3 methods with a value have it raise the resistance, by 66% to 68%.", "in_r²SCAN": {"guest's_neighbours_within_1.25_times_its_shortest_bonds_A": {"Si": [2.36, 2.43, 2.48, 2.48, 2.53, 2.58, 2.68, 2.9, 2.9, 2.96]}, "widening_over_the_clean_boundary_A": -0.03, "grains'_slide_from_the_start_A": 0.03, "largest_change_in_a_distance_under_3.5_A_from_the_start_A": 0.02, "guest's_Bader_charge_e": -0.26}, "notes_on_the_results": {"doubts": ["In r²SCAN and PBEsol and LAK this cell or the clean one lacks the second, refined self-consistent run, so their difference is less sure."]}}, {"guests_per_nm2": 2.49, "guests'_spacing_along_their_rows_and_between_those_A": [4.9, 8.2], "doubts": ["Some of these results are doubtful; see the notes after them."], "results": {"r²SCAN": {"specific_resistance_fOhm_m2": 2.55, "conductance_per_fOhm_m2": 0.2435, "perfect_crystal's_ballistic_conductance_per_fOhm_m2": 0.644, "percent_of_channels_reflected": 62.2, "program's_estimate_of_the_k_sum's_error_in_the_conductance_percent": 0.8}, "PBEsol": {"specific_resistance_fOhm_m2": 2.53, "conductance_per_fOhm_m2": 0.2447, "perfect_crystal's_ballistic_conductance_per_fOhm_m2": 0.643, "percent_of_channels_reflected": 61.9, "program's_estimate_of_the_k_sum's_error_in_the_conductance_percent": 0.8}, "LAK": {"specific_resistance_fOhm_m2": 2.53, "conductance_per_fOhm_m2": 0.2454, "perfect_crystal's_ballistic_conductance_per_fOhm_m2": 0.647, "percent_of_channels_reflected": 62.1, "program's_estimate_of_the_k_sum's_error_in_the_conductance_percent": 0.8}}, "clean_boundary's_specific_resistance_fOhm_m2": {"r²SCAN": 0.982, "PBEsol": 0.97, "LAK": 0.965}, "added_resistance_fOhm_m2": {"r²SCAN": 1.57, "PBEsol": 1.56, "LAK": 1.56}, "added_as_percent_of_the_clean": {"r²SCAN": 160, "PBEsol": 161, "LAK": 162}, "agreement": "All 3 methods with a value have it raise the resistance, by 160% to 162%.", "in_r²SCAN": {"guest's_neighbours_within_1.25_times_its_shortest_bonds_A": {"Si": [2.37, 2.47, 2.48, 2.53, 2.53, 2.55, 2.69, 2.83, 2.87, 2.96]}, "widening_over_the_clean_boundary_A": -0.05, "grains'_slide_from_the_start_A": 0.12, "largest_change_in_a_distance_under_3.5_A_from_the_start_A": 0.1, "guest's_Bader_charge_e": -0.24}, "notes_on_the_results": {"doubts": ["In r²SCAN and PBEsol and LAK this cell or the clean one lacks the second, refined self-consistent run, so their difference is less sure."]}}], "the_boundary": {"about": "In r²SCAN, for the clean boundary in the periodic bicrystal. A bond joins unlike atoms within 3.47 Å. An atom is disturbed if its neighbours lie, as a root mean square, over a tenth of the shortest bond from their places in either grain.", "lattice_constants_A": [4.779, 8.228, 8.521], "energy_J_m2": 0.306, "excess_volume_A3_per_A2": -0.12, "repeat's_area_A2": 40.2, "the_boundary's_plane_is": "a mirror", "disturbed_atoms_per_nm2": 14.9, "net_bonds_missing_per_nm2": 0.0, "shortest_distances_A": {"bicrystal": {"Si–Si": 2.5, "Si–Ti": 2.52, "Ti–Ti": 3.14}, "bulk": {"Si–Si": 2.52, "Si–Ti": 2.55, "Ti–Ti": 3.19}}}, "structure_at_2.49_guests_per_nm2": {"guest's_place_among_the_atoms_between_counted_from_0": 18, "repeat_in_the_plane_A": [[8.228, 0.0, 0.0], [0.0, 4.885, 0.0]], "lower_crystal": {"fills_the_heights_below_A": 5.151, "vectors_A": [[0.0, 4.885, 0.0], [-8.228, 0.0, 0.0], [4.114, -1.1688, 2.0841]], "atoms_A": [["Ti", 5.149, 3.08, 8.277], ["Ti", 3.092, 1.806, 6.193], ["Si", -0.302, 0.532, 4.109], ["Si", 2.372, 0.532, 4.109], ["Si", 0.315, 1.806, 6.193], ["Si", 5.869, 1.806, 6.193]]}, "atoms_between_A": [["Ti", 1.033, 4.242, 6.185], ["Ti", 3.101, 1.802, 6.187], ["Si", 0.322, 1.8, 6.184], ["Si", 5.867, 1.812, 6.197], ["Si", 3.81, 4.243, 6.183], ["Si", 6.491, 4.259, 6.195], ["Si", 1.764, 0.633, 8.249], ["Si", 7.92, 3.082, 8.248], ["Si", 2.371, 3.077, 8.263], ["Si", 4.428, 0.638, 8.262], ["Ti", 7.206, 0.646, 8.292], ["Ti", 5.159, 3.083, 8.302], ["Ti", 1.013, 1.882, 10.319], ["Si", 0.308, 4.332, 10.321], ["Si", 3.834, 1.908, 10.34], ["Ti", 3.088, 4.356, 10.347], ["Si", 5.887, 4.382, 10.369], ["Si", 6.472, 1.944, 10.386], ["Co", 7.277, 3.277, 12.172], ["Si", 1.728, 3.202, 12.366], ["Si", 2.262, 0.757, 12.369], ["Si", 7.836, 0.8, 12.378], ["Si", 4.335, 3.213, 12.446], ["Ti", 5.102, 0.764, 12.468], ["Si", 6.578, 4.519, 14.267], ["Si", 5.796, 2.224, 14.394], ["Ti", 0.956, 4.536, 14.393], ["Ti", 3.001, 2.043, 14.43], ["Si", 0.297, 2.104, 14.427], ["Si", 3.634, 4.493, 14.456], ["Ti", 7.067, 3.228, 16.388], ["Ti", 5.05, 0.773, 16.412], ["Si", 4.32, 3.215, 16.47], ["Si", 7.826, 0.784, 16.466], ["Si", 1.665, 3.252, 16.485], ["Si", 2.256, 0.808, 16.498], ["Si", 6.369, 1.967, 18.524], ["Si", 5.761, 4.412, 18.527], ["Ti", 2.989, 4.393, 18.54], ["Si", 0.209, 4.392, 18.549], ["Ti", 0.928, 1.95, 18.546], ["Si", 3.711, 1.947, 18.552], ["Ti", 7.095, 0.682, 20.607], ["Ti", 5.046, 3.123, 20.609], ["Si", 7.819, 3.121, 20.624], ["Si", 4.321, 0.679, 20.624], ["Si", 2.263, 3.119, 20.62], ["Si", 1.646, 0.676, 20.624], ["Ti", 2.989, 1.847, 22.704], ["Ti", 0.925, 4.286, 22.703], ["Si", 3.701, 4.288, 22.705], ["Si", 6.382, 4.295, 22.698], ["Si", 0.212, 1.844, 22.704], ["Si", 5.759, 1.851, 22.697]], "upper_crystal": {"fills_the_heights_above_A": 23.74, "vectors_A": [[0.0, -4.885, 0.0], [8.228, 0.0, 0.0], [-4.114, 1.1688, 2.0841]], "atoms_A": [["Ti", -1.129, -1.868, 24.782], ["Ti", 0.928, -0.594, 22.698], ["Si", 4.322, 0.679, 20.614], ["Si", 1.648, 0.679, 20.614], ["Si", 3.705, -0.594, 22.698], ["Si", -1.849, -0.594, 22.698]]}}, "run_times": ["r²SCAN relaxation between two leads, in our DFT code (90 atoms): 9 s on one H200.", "r²SCAN relaxation of a bicrystal and its third vector, in our DFT code, 2 runs (84 to 168 atoms): 11 to 14 s each on one H100.", "r²SCAN relaxation of a bicrystal and its third vector, in our DFT code, 2 runs (84 to 168 atoms): 27 to 53 s each on 32 vCPUs (Intel Xeon).", "r²SCAN relaxation between two leads, in our DFT code, 2 runs (90 to 180 atoms): 12 to 15 s each on one H100.", "r²SCAN transmission in our DFT code, 2 runs (138 to 276 atoms): 99 to 257 s each on one H100.", "PBEsol transmission in our DFT code, 2 runs (138 to 276 atoms): 79 to 192 s each on one H100.", "LAK transmission in our DFT code, 3 runs (138 to 276 atoms): 87 to 277 s each on one H100.", "r²SCAN transmission in our DFT code (138 atoms): 1,063 s on 32 vCPUs (Intel Xeon).", "PBEsol transmission in our DFT code (138 atoms): 826 s on 32 vCPUs (AMD EPYC 9755)."]}